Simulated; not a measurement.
{"formula": "KRhNp2S4", "space_group": "Cmcm", "property": "magnetic ground state among collinear orders", "method": {"name": "r²SCAN", "program": "dft", "known_error": "On compounds of Ce, Yb and the actinides in our tests, it told rightly whether a magnet has a net moment or is an antiferromagnet in 29 of 41, and gave moments to 30 of 43 that have no magnetic order."}, "notes": ["The moments are spins alone, and a site's is that within a sphere whose radius is about 0.4 of its atom's shortest bond.", "A label such as S1 counts that element's sites, in the structure's order.", "The values with spin–orbit coupling rest on a further run, with no atom moved and the spins started along c. All the others leave it out. A small change in an actinide's spin doesn't show that the coupling matters little.", "A partly filled 5f shell has several states in r²SCAN, and a calculation can end in one that is up to 0.1 eV per atom above the lowest, with another gap and another ranking of the magnetic orders. In our tests, r²SCAN's volumes for metals with moments on uranium, plutonium or americium ran from 6% too small to 15% too large.", "The moments on neptunium are the spins alone, without the orbital moment, which opposes the spin and is usually as large or larger. The real moments on neptunium, and their order, may be quite different, and in many such metals they vanish.", "DFT can miss strong correlation in the 5f bands of neptunium, so the real states at the Fermi level may be quite different.", "r²SCAN can give a metal moments that are too large, or that the real one lacks, and can choose the wrong order."], "caution": "Some of these results are doubtful; see the notes after them.", "structure": {"cell": {"a": 3.886, "b": 14.009, "c": 13.775}, "sites": [["K", "4c", 0, 0.1064, 0.25], ["Rh", "4c", 0, 0.8387, 0.25], ["Np", "8f", 0, 0.3659, 0.0631], ["S", "4a", 0, 0, 0], ["S", "4c", 0, 0.4304, 0.25], ["S", "8f", 0, 0.2673, 0.6103]], "relaxed_in": "r²SCAN", "starting_structure": "a calculated one from the Alexandria database"}, "values": {"magnetic_order": "antiferromagnetic", "kind_of_order_is_decided_in_this_method": false, "net_moment_μB_per_formula_unit": 0.0, "site_moments_μB": {"Rh": [0.34, -0.34], "Np": [3.41, -3.41], "S1": [0.05, -0.05], "S2": [0.08, -0.08]}, "with_spin_orbit": {"sizes_of_spin_moments_μB": {"Rh": 0.31, "Np": 3.23}}, "without_it_on_the_same_k_points": {"sizes_of_spin_moments_μB": {"Rh": 0.36, "Np": 3.41}}, "list_of_orders": [{"order": "the ground state's order (spins opposed in none of the Np–Np pairs at 3.87 Å, 2/3 at 4.16 Å, none at 5.15 Å and none at 5.67 Å)", "energy_meV_per_magnetic_atom": -1.0}, {"order": "parallel spins", "energy_meV_per_magnetic_atom": 0}, {"order": "spins opposed in none of the Np–Np pairs at 3.87 Å, all at 4.16 Å, none at 5.15 Å and all at 5.67 Å", "energy_meV_per_magnetic_atom": 9.8}, {"order": "spins opposed in all of the Np–Np pairs at 3.87 Å, 1/3 at 4.16 Å, none at 5.15 Å and all at 5.67 Å", "energy_meV_per_magnetic_atom": 22}, {"order": "spins opposed in none of the Np–Np pairs at 3.87 Å, 1/3 at 4.16 Å, all at 5.15 Å and all at 5.67 Å", "energy_meV_per_magnetic_atom": 50}]}, "ground_state": {"method": "r²SCAN", "program": "dft", "energy_above_hull_meV_per_atom": 73}, "notes_on_the_results": {"notes": ["By their coarse meshes of k-points, the list's energies can be several meV off.", "The magnetic order is undecided, since the lowest states are too close to rank with confidence. One of them has a net moment of 6.8 μB per formula unit, and the values are for another. Spins are parallel out to 4.14 Å, and opposed in all of the Np–Np pairs at 4.17 Å and in none at 5.15 Å. The spins form (010) layers 3.2 to 3.8 Å apart, two up and two down. The pairs that S bridges at over 140° are Np–S–Np at 5.15 Å (141°) and 5.68 Å (180°), all parallel; and Np–S–Rh at 5.18 Å (172°), all parallel.", "This is the lowest state found from 14 collinear starts. The list's distances and energies, per Np, are from rougher runs with fewer k-points, on the structure relaxed from parallel spins. With the two compared states relaxed and with the full k-points, this state lies 3.8 meV per Np below the state that parallel spins led to. The list leaves out further states, from +22 up."]}}